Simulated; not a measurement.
{"formula": "Mn2FeNi", "space_group": "I-4m2", "property": "optical response and colour of a metal", "method": {"name": "r²SCAN", "program": "dft", "known_error": "In our tests on 21 metals, its reflectance near 633 nm missed the measured one by 4 percentage points in the median, but by 19 to 28 in copper, TiN and AuAl₂, and in an earlier test by 38 in VN."}, "notes": ["The spectrum is that of independent particles, without local fields or spin–orbit coupling. The free electrons' damping isn't calculated, but taken as 0.1 eV. The transitions between bands are smeared by 0.1 eV, and their lifetimes, which would smooth peaks and dips, are left out.", "A reflectance is a flat surface's at normal incidence, and the colour is that of its mirror reflection in daylight. They and ε are means over polarisations. The film is free-standing and has that mean ε, and the sunlight is AM1.5G. The sphere is far smaller than the wavelength, and a value for a range is a mean over photon energy. The dip is the lowest clear local minimum from 390 to 750 nm, and its place is only rough.", "These are the figures of the magnetic order that is given, and can change much with that order. The plasma energy and colour can be far off if the moments are false.", "The lowest plasmon is taken as the first energy at which ε₁ rises through zero with an ε₂ under 2, or under 5 if that zero is sharp. The strongest peak of energy loss can lie far higher. Over 8 eV ε₁ often grazes zero, so the plasmon can be many eV wide, and another zero could have counted. Its energy hasn't been tested against measurement.", "The remaining notes are on the crystal's structure and ground state.", "r²SCAN puts the magnetic metals Cr, Fe and Co too low in energy beside many of their compounds, so one that has been made can seem unstable, most of all where that element is among its competing phases.", "r²SCAN can give a metal moments that are too large, or that the real one lacks, and can choose the wrong order.", "r²SCAN's large moments on Mn made several metals' volumes over 5% too large in our tests."], "values": {"unscreened_plasma_energy_of_free_electrons_eV": 4.37, "least_unscreened_plasma_energy_over_polarisations_eV": 4.05, "polarisation_of_plasmon_and_onset": "along c", "lowest_plasmon_eV": 12.37, "interband_onset_eV": null, "reflectance_percent": {"450 nm": 59, "550 nm": 55, "633 nm": 52, "650 nm": 52}, "permittivity_at_633_nm": {"ε1": 7.4, "ε2": 23}, "dip_in_reflectance": {"wavelength_nm": 650, "reflectance_percent": 52}, "interband_ε2": {"0.5 eV": 13, "0.75 eV": 24, "1 eV": 33, "1.25 eV": 33, "1.5 eV": 31, "2 eV": 23, "3 eV": 24, "5 eV": 7.1}, "colour_CIELAB": {"L*": 79, "a*": 0, "b*": -4, "C*": 4}, "sunlight_absorbed_by_an_opaque_piece_percent": 42, "daylight_through_a_10_nm_film_percent": 17, "width_of_hyperbolic_range_eV": 0.0, "absorption_of_a_small_sphere_in_water_um2_per_um3": {"400 to 700 nm": 9.5, "700 to 1350 nm": 4.2}, "mean_interband_ε2_from_800_to_2500_nm": 29}, "structure": {"cell": {"a": 3.615, "c": 7.462}, "sites": [["Mn", "2a", 0, 0, 0], ["Mn", "2c", 0, 0.5, 0.25], ["Fe", "2b", 0, 0, 0.5], ["Ni", "2d", 0, 0.5, 0.75]], "relaxed_in": "r²SCAN", "starting_structure": "a calculated one from the Alexandria database"}, "ground_state": {"method": "r²SCAN", "program": "dft", "energy_above_hull_meV_per_atom": 88, "magnetic_order": "ferrimagnetic"}, "notes_on_the_results": {"notes": ["The free electrons' plasma energy is 4.37 eV (4.1 across c and 4.9 along c). The plasmon is given for light polarised along c, where the crystal conducts best. That polarisation's ε₁ first rises through zero at 0.89 eV, but with an ε₂ of 25 that is too damped to count as a plasmon. The lowest zero that is sharp, or has little loss, is the plasmon at 12.37 eV.", "Up to 8 eV, the mean ε₂ of the transitions between bands has local peaks of 36 at 1.1 eV and 28 at 2.6 eV. For light polarised along c, the ε₂ of the transitions between bands is already over 1 at 0.3 eV, the lowest energy that is looked at, so no onset is given. A clear window, in which it stays under 1 just above the plasmon, is looked for only where the plasmon lies under 5 eV.", "At 633 nm, depending on the polarisation, it reflects 55% across c and 47% along c, a contrast of 8 points.", "The absorption of a small sphere of it in water has no strong, clear peak between 0.5 and 5 eV, but rises to 69 μm² per μm³ by 5 eV. The sphere's plasmon needs ε₁ near −3.5 and a small ε₂.", "From 2.62 eV to 2.95 eV, ε₁ is negative for one polarisation and positive for another, and that is the widest of several such stretches. But to count as hyperbolic it has to be larger in size than ε₂ in both, and no such range is 0.05 eV wide. Within that stretch it comes nearest at 2.88 eV, where ε is −5.5 + 25i across c and 1.5 + 25i along c."]}, "run_times": {"this_property": ["r²SCAN single point with independent-particle optics (4 atoms, 4,500 k-points, 2,250-point k-mesh for the optics, 71 bands, k·p interpolation between the k-points, spin-polarised): 2.6 min on 4 vCPUs (AMD EPYC)."]}}